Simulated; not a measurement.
{"formula": "La3Te4", "space_group": "I-43d", "property": "relaxed structure and ground state", "method": {"name": "PBE", "program": "dft", "in_general": "The crystal is relaxed with density functional theory in a plane-wave PAW code, using PBE, a GGA functional, with spin. DFT starts from a learned potential's guess (PET-MAD or PET-OMat) where that lies near the starting structure, and from the starting structure too where the guess goes far. A few collinear magnetic orders are tried wherever a moment survives, and the relaxation keeps the starting symmetry unless such an order lowers it. All this is at 0 K, for perfectly ordered crystals, without zero-point energy, spin–orbit coupling, a Hubbard U or long-range dispersion forces."}, "structure": {"cell": {"a": 9.69}, "sites": [["La", "12a", 0.375, 0, 0.25], ["Te", "16c", 0.0761, 0.0761, 0.0761]], "relaxed_in": "PBE", "starting_structure": "a measured one from the Crystallography Open Database", "before_relaxation": {"space_group": "I-43d", "cell": {"a": 9.619}, "sites": [["La", "12a", 0.375, 0, 0.25], ["Te", "16c", 0.083, 0.083, 0.083]]}}, "values": {"volume_Å3_per_atom": 32.49, "density_g_per_cm3": 6.77, "formation_energy_eV_per_atom": -1.602, "band_gap_eV": 0.0, "magnetic_order": "none"}, "measured": ["Measured at an unlisted temperature: a = 9.619 Å (Inorganic Materials (USSR) 1, 943, 1965; COD 1537887). The relaxed volume is 2.2% larger. In the measured cell, the relaxed fractional coordinates put every atom within 0.12 Å of its measured place."], "notes_on_the_results": {"notes": ["Relaxed La₃Te₄: space group I-43d, 14 atoms in the primitive cell, 32.49 Å³ per atom, 6.77 g/cm³", "Neighbours: La has 8 Te (4 at 3.28 and 4 at 3.43 Å). Te has 6 La (3 at 3.28 and 3 at 3.43 Å).", "DFT ends in this structure both from the starting structure and from a learned potential's guess.", "Formation energy: −1.602 eV per atom, from double hcp La (space group P6_3/mmc) and trigonal Te (space group P3_121).", "Magnetism: no moments. No lower state came from starting with parallel or opposed spins.", "Band gap (PBE): none, so it is a metal. The density of states at the Fermi level, averaged over about 0.1 eV, is 0.99 per eV per atom."]}, "run_times": {"this_calculation": ["PBE single point, 10 runs (14 atoms): from 10 s (5×5×5 k-mesh, light settings) to 2.7 min (5×5×5 k-mesh, spin-polarised, light settings) on 4 vCPUs, summing to 7.6 min.", "PBE single point, 3 runs (spin-polarised, light settings): from 34 s (14 atoms, 5×5×5 k-mesh) to 98 s (28 atoms, 64 k-points) on 16 vCPUs (AMD EPYC), summing to 3.3 min.", "PBE relaxation, 2 runs (14 atoms): 24 s (32 k-points, 3 steps) and 64 s (5×5×5 k-mesh, 5 steps) on 4 vCPUs (AMD EPYC).", "PBE single point with band energies, 2 runs (14 atoms, 5×5×5 k-mesh, bands at 29 k-points): 44 to 46 s each on 4 vCPUs (AMD EPYC).", "Together these used 95 vCPU-minutes."]}}